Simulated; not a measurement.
{"formula": "MgCdS2", "space_group": "Pna2_1", "property": "Bader charges", "method": {"name": "r²SCAN, with Bader's analysis of the density", "program": "our DFT code", "known_error": "In our tests on over 100 crystals, our DFT code's and VASP's mean charges of an element differed by 0.01 e in the median, and by about 0.3 e at most, in perchlorates, where our DFT code's match a calculation with all the electrons."}, "notes": ["A Bader charge is not an oxidation state: in a salt it's usually smaller, and in an alloy it also counts how the atoms share the space.", "Our own script averages the atoms' charges, and gives any maximum of the density on a bond between two like atoms of a non-metal or metalloid to those atoms.", "The remaining notes are on the crystal's structure and ground state.", "The gap in r²SCAN is typically 20 to 30% too narrow, by our tests."], "values": {"mean_charges_e": {"Mg": 1.68, "Cd": 0.95, "S": -1.31}, "mean_basin_volumes_Å3": {"Mg": 6.4, "Cd": 20.4, "S": 34.6}}, "structure": {"cell": {"a": 7.085, "b": 8.175, "c": 6.623}, "sites": [["Mg", "4a", 0.0823, 0.1255, 0], ["Cd", "4a", 0.0853, 0.6244, 0.0002], ["S", "4a", 0.0766, 0.1184, 0.37], ["S", "4a", 0.0893, 0.6317, 0.3858]], "relaxed_in": "r²SCAN", "starting_structure": "a calculated one from the Alexandria database"}, "ground_state": {"method": "r²SCAN", "program": "our DFT code", "energy_above_hull_meV_per_atom": 11, "magnetic_order": "none"}, "run_times": {"this_property": ["Our DFT code, r²SCAN single point with Bader charges (16 atoms, 96 k-points): 39 s on 4 vCPUs (AMD EPYC)."]}}